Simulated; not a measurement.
{"title": "Selective deposition: a molecule's loss from a full layer of SiMe₃(NMe₂) [(dimethylamino)trimethylsilane] on hydroxylated monoclinic ZrO₂(-111), with 4.5 bridging OH per nm², by H₂O [water]", "notation": "A star marks what is bound to the surface. Where an atom or a bond is called the face's, it may be the layer's.", "scope": "Only a few sorts of loss were searched, and “the by-product” is whatever leaves the layer. No other isomer of what leaves was searched.", "series": [{"series": "Selective deposition: a molecule's loss from a layer of SiMe₃(NMe₂) [(dimethylamino)trimethylsilane] on each surface, by H₂O [water]", "what_changes": "the surface"}, {"series": "Selective deposition: a molecule's loss from a layer of each inhibitor on hydroxylated monoclinic ZrO₂(-111), with 4.5 bridging OH per nm², by H₂O [water]", "what_changes": "the inhibitor"}, {"series": "Selective deposition: a molecule's loss from a layer of SiMe₃(NMe₂) [(dimethylamino)trimethylsilane] on hydroxylated monoclinic ZrO₂(-111), with 4.5 bridging OH per nm², by each co-reactant", "what_changes": "the co-reactant"}], "method": {"slab": "The slab was cut from the bulk crystal, with 3 trilayers, of which the lowest is held. Water was split on it, at places that were sought with the learned potential PET-MAD and ranked in r²SCAN+rVV10. Its back has the same ending, which is held too. It carries a layer of SiC₃H₉ from SiMe₃(NMe₂), held by Si–O bonds, in place of some of the face's H (SiMe₃(NMe₂) + H* → SiC₃H₉* + C₂H₇N), with 4 in the cell, or 3.0 per nm². Learned potentials proposed that packing, and it's full by our own criterion. For each sort of loss up to three molecules were tried, from the half that the potential finds better held (or the nearest pairs, for a disulfide), and the easiest is given. A weaker one may go sooner, and the last ones later. For this record DFT relaxed all but the 45 held atoms of the slab's 174 (Zr₃₆Si₄C₁₂H₄₄O₇₈), in a periodic cell of 11.97 by 12.18 Å at 114° (1.33 nm²) that is 30 Å high.", "dft": "Plane-wave PAW DFT, with a cutoff of 540 eV (around which the plane waves fade out), the Γ point alone, Gaussian smearing of 0.01 eV and a dipole correction. Each gas is one molecule in a box, at the same cutoff. Structures were converged on r²SCAN+rVV10's own forces, to 0.03 eV/Å unless a doubt says otherwise, by our optimiser, in which a learned potential only chooses the next point. Each energy is then a single point with a search for lower electronic states, magnetic ones included. The values in HSE06-D3(BJ), optB88-vdW, rev-vdW-DF2 and ωB97M-V are such single points on r²SCAN+rVV10's structures, and not those methods' own minima or saddles.", "search_for_poses": "The bound state is the lowest unreacted one that the searches for reactions met, so only places near the reacting sites were tried.", "search_for_reactions": "The sorts of reaction were chosen by rule, from the molecule's groups and the face's sites. Each was searched with the potential PET-MAD (PET-MAD-S 1.6, learned from r²SCAN without spin), with D3(BJ) added, from many docked starts at a few sites of each kind, by climbing from half-made bonds and by driving them. DFT followed the likeliest paths of the likeliest sorts, going by their tops and by how firmly their products are held. A product is its own path's, and a lower one may lie at another site. A saddle has a negative curvature in DFT, and was followed down on both sides. No barrier was searched for between the gas, the bound state and a path's own start. A lower path, or another reaction altogether, may exist.", "warnings": "The optimiser's points go through the program's interface for dynamics, which can warn of a trajectory's energy whenever the search jumps to an unrelated structure. A real change of electronic state at a given structure shows against its single point, and is then listed as a doubt.", "states": "All of these are r²SCAN+rVV10's, unless a key names another method. An atom's number is its place in the cell, and a bonded neighbour is any atom within about 1.3 times the sum of the covalent radii, which at a saddle can be a mere contact. Energies count from the surface before the step, with any arriving gas far away. An imaginary wavenumber is from DFT's curvature along a direction that the optimiser's model gave, so its size is a lower limit. A slab's gap and edges are those of the whole thin slab at its k-points, surface states and underside included, so they aren't the material's own. Where a molecule has no bound empty level, its LUMO is a state of its box. The dipole is the whole cell's, and is positive where its positive end is on top. Lists of vibrations hold the other atoms still, and so can give a smaller imaginary one. Positions are those of the molecule and the atoms that hold it, with the vacuum along +z."}, "known_errors": ["This method's transition states missed our check against measurements: r²SCAN+rVV10 put 18 of 19, mostly of small molecules on silicon and metals, lower against the gas than experiments do, and was off by 0.38 eV on average (76% of their mean size, or 3.7 decades in a rate at 250 °C), and rev-vdW-DF2 by 0.30 eV (59%). A second check judged r²SCAN+rVV10's mean errors by pass marks that we fixed beforehand. Its measurements are mostly of small molecules, and its desorptions mostly of weakly bound ones, near 200 K. The 55 free-energy barriers to desorption from metals were 22% off, mostly too high, which passes, but is no better than guessing one value for all (rev-vdW-DF2 was 30% off, mostly too low, and misses). Without Au and Ag r²SCAN+rVV10's error is 32%, which would miss. The 31 on bare oxides and graphite were 18% off, which passes (rev-vdW-DF2 was 29% off, and misses). The 20 prefactors of desorption were 1.5 decades off, mostly too high, which only just passes, but is no better than guessing one value for all. The 16 free-energy barriers to a first reaction on metals were 26% off, mostly too low, which misses (rev-vdW-DF2 was 26% off, mostly too low, and misses). The 14 free-energy barriers to a layer's decomposition on metals were 51% off, mostly too high, which misses, and is no better than guessing one value for all (rev-vdW-DF2 was 50% off, and misses). The worst was four times too high, in a perfect layer that left its fragments no free site, and 3 more layers gave no value. The 10 chances that a precursor reacts at a collision were 4.2 decades off, too high in 8, which misses, and is no better than guessing one value for all (rev-vdW-DF2 was 4.0 decades off, too high in 8, and misses). About half of those references are our estimates from the dose that saturates a face, whereas the calculation is for its best site. The 12 chances that H₂ or CH₄ reacts at a collision with a metal were 1.6 decades off, too high in 12, which passes (rev-vdW-DF2 was 1.0 decades off, too high in 10, and passes). The 43 full layers' densities were 27% off, which misses. On metals the outcome was right for 42 of 43 molecules that react on heating, and 18 of 27 that leave whole, which misses. Another 5 of its slowest cases hadn't ended. No rate was checked for a precursor of Mo, Ru or Hf, on a native oxide, or for any precursor on a layer.", "Outside the rates, energies are electronic ones, extrapolated to no smearing, with no zero-point, thermal or entropy terms and no spin–orbit coupling. They hold for this slab and coverage, and the slab's size wasn't varied for this case.", "The layer is one small, perfect patch, and its neighbours' rearranging adds noise to every energy. A molecule beside a gap, a step or an earlier loss may go much sooner. One that has made further bonds to the face or to its neighbours, which this layer leaves out, may go much later.", "These are calculated steps on ideal slabs, and no forecast of whether or where a film grows, even where the methods agree. A rule that we built on such steps called 22 of 50 published cases of selective deposition rightly (44%), where always saying “no selectivity” gets 25."], "binding": {"value": {"quantity": "adsorption energy, which is negative where it binds. With its sign turned it's the barrier to desorption, if none lies in the way of adsorption", "eV": {"r²SCAN+rVV10": -0.89, "HSE06-D3(BJ)": -0.75, "optB88-vdW": -0.76, "rev-vdW-DF2": -0.69, "ωB97M-V": -0.92}, "agreement": "The slab's 5 methods with dispersion agree on the sign, and span 0.23 eV, or 26% of r²SCAN+rVV10's value."}, "held_by": "1 bond between its O and the face's Zr and 1 hydrogen bond between its H and the face's O", "shortest_distances_Å": {"its O to the face's Zr": 2.31, "its H to the face's O": 1.68}, "its_most_stretched_bond": "O–H, by 4%", "states": {"the surface alone": {"bonded_neighbours_Å": {"Zr101": "O80 1.98, O112 2.08, O95 2.11, O106 2.15, O110 2.17, O90 2.25", "O119": "Si162 1.64, Zr97 2.05"}, "bader_charges_e": {"Zr101": 2.64, "O119": -1.53}, "gap_eV": {"r²SCAN+rVV10": 4.28, "HSE06-D3(BJ)": 5.37}, "band_edges_from_the_vacuum_eV": {"r²SCAN+rVV10": {"highest_filled": -6.2, "lowest_empty": -1.92}, "HSE06-D3(BJ)": {"highest_filled": -6.9, "lowest_empty": -1.53}}, "dipole_e_Å": 0.13}, "the free molecule": {"bonded_neighbours_Å": {"O175": "H176 0.96, H177 0.96", "H176": "O175 0.96"}, "bader_charges_e": {"O175": -1.13, "H176": 0.57}, "homo_lumo_gap_eV": {"r²SCAN+rVV10": 7.22, "HSE06-D3(BJ)": 7.97}}, "the bound molecule": {"bonded_neighbours_Å": {"Zr101": "O80 2.05, O106 2.10, O112 2.12, O95 2.13, O110 2.19, O90 2.26, O175 2.31", "O119": "Si162 1.64, Zr97 2.09", "O175": "H177 0.96, H176 1.00, Zr101 2.31", "H176": "O175 1.00"}, "bader_charges_e": {"Zr101": 2.68, "O119": -1.54, "O175": -1.24, "H176": 0.65, "sum over the atoms from the gas": 0.0}, "gap_eV": {"r²SCAN+rVV10": 4.2, "HSE06-D3(BJ)": 5.29}, "dipole_e_Å": 0.21}}, "vibrations": {"method": "r²SCAN+rVV10, harmonic, with imaginary wavenumbers written as negative", "moving_atoms": "H2O2", "zero_point_energy_less_the_reactants_eV": 0.11, "wavenumbers_per_cm": [3780, 3017, 1642, 996, 779, 621, 456, 413, 335, 248, 216, 144]}, "positions_Å": "O80 4.55 2.94 12.45; O90 2.48 3.78 13.73; O95 6.60 3.91 14.30; Zr97 7.72 2.07 14.33; Zr101 4.57 3.31 14.46; O106 4.16 5.33 14.90; O110 5.75 1.47 14.55; O112 3.31 1.72 15.11; O119 7.62 2.10 16.42; Si162 8.67 1.88 17.67; O175 5.21 3.23 16.68; H176 6.10 2.76 16.69; H177 5.41 4.14 16.94"}, "reactions": [{"sort": "the group's replacement by the co-reactant", "equation": "C₃H₉OSi* + H₂O → C₃H₁₀OSi + OH*", "reacting_bonds": {"where_the_path's_search_began": "at a Zr atom bonded to seven O, for the first molecule that was tried", "bonds_to_form": ["H176–O120", "O175–Zr99"], "bonds_to_break": ["O175–H176"], "bonds_free_to_break_or_stay": ["O120–Zr99"]}, "outcome": "One saddle was found on the path.", "doubts": ["Some of these results are doubtful; see the notes after them."], "values": [{"quantity": "barrier, from the bound molecule to the highest saddle", "eV": {"r²SCAN+rVV10": 0.9, "HSE06-D3(BJ)": 0.93, "optB88-vdW": 0.89, "rev-vdW-DF2": 0.84, "ωB97M-V": 1.04}, "agreement": "The slab's 5 methods with dispersion span 0.20 eV, or 22% of r²SCAN+rVV10's value."}, {"quantity": "energy of the highest saddle, from the reactants apart", "eV": {"r²SCAN+rVV10": 0.01, "HSE06-D3(BJ)": 0.19, "optB88-vdW": 0.13, "rev-vdW-DF2": 0.15, "ωB97M-V": 0.12}, "agreement": "The slab's 5 methods with dispersion agree on the sign, and span 0.18 eV."}, {"quantity": "reaction energy with all the products on the surface, from the reactants apart", "eV": {"r²SCAN+rVV10": -0.13, "HSE06-D3(BJ)": 0.0, "optB88-vdW": -0.05, "rev-vdW-DF2": -0.01, "ωB97M-V": -0.07}, "agreement": "The slab's 5 methods with dispersion span 0.13 eV, or 100% of r²SCAN+rVV10's value."}, {"quantity": "reaction energy with the by-product in the gas, from the reactants apart", "eV": {"r²SCAN+rVV10": 0.72, "HSE06-D3(BJ)": 0.94, "optB88-vdW": 0.83, "rev-vdW-DF2": 0.62, "ωB97M-V": 0.86}, "agreement": "The slab's 5 methods with dispersion agree on the sign, and span 0.32 eV, or 44% of r²SCAN+rVV10's value."}, {"quantity": "desorption energy of the by-product, which includes the surface's relaxation afterwards, with no barrier searched for", "eV": {"r²SCAN+rVV10": 0.84, "HSE06-D3(BJ)": 0.95, "optB88-vdW": 0.88, "rev-vdW-DF2": 0.63, "ωB97M-V": 0.93}, "agreement": "The slab's 5 methods with dispersion agree on the sign, and span 0.32 eV, or 38% of r²SCAN+rVV10's value."}], "notes": ["Where two minima follow each other on the path, the saddle between them wasn't located. They can differ in conformation or in bonding."], "states": [{"state": "the path's start", "is": "a minimum", "energy_eV": -0.77, "lengths_Å": {"H176–O120": 1.72, "O175–Zr99": 3.56, "O175–H176": 1.0, "O120–Zr99": 2.09}, "other_bonds_since_the_reactants": "Zr101–O175 formed, and Zr105–O118 parted"}, {"state": "intermediate 1", "is": "a minimum", "energy_eV": -0.35, "lengths_Å": {"H176–O120": 2.44, "O175–Zr99": 2.55, "O175–H176": 1.01, "O120–Zr99": 2.15}}, {"state": "the saddle", "is": "a saddle", "energy_eV": 0.01, "lengths_Å": {"H176–O120": 1.25, "O175–Zr99": 2.27, "O175–H176": 1.19, "O120–Zr99": 2.85}, "angles_deg": {"O175–H176–O120": 160, "Zr99–O120–H176": 57, "H176–O175–Zr99": 82, "O120–Zr99–O175": 54}, "imaginary_wavenumber_per_cm": 639, "bonded_neighbours_Å": {"Zr99": "O111 2.09, O90 2.13, O96 2.17, O106 2.18, O87 2.18, O78 2.23, O175 2.27", "O120": "H176 1.25, Si123 1.68, Zr104 2.45", "O175": "H177 0.96, H176 1.19, Zr99 2.27", "H176": "O175 1.19, O120 1.25"}, "bader_charges_e": {"Zr99": 2.68, "O120": -1.53, "O175": -1.24, "H176": 0.62}, "gap_eV": {"r²SCAN+rVV10": 4.22, "HSE06-D3(BJ)": 5.3}, "dipole_e_Å": 0.06, "other_bonds_since_the_reactants": "Zr104–O120 formed"}, {"state": "the path's end", "is": "a minimum", "energy_eV": -0.13, "lengths_Å": {"H176–O120": 1.0, "O175–Zr99": 2.15, "O175–H176": 1.69, "O120–Zr99": 3.05}, "bonded_neighbours_Å": {"Zr99": "O111 2.08, O90 2.12, O175 2.15, O96 2.17, O106 2.20, O87 2.20, O78 2.28", "O120": "H176 1.00, Si123 1.70, Zr104 2.62", "O175": "H177 0.96, Zr99 2.15", "H176": "O120 1.00"}, "bader_charges_e": {"Zr99": 2.68, "O120": -1.5, "O175": -1.25, "H176": 0.64}, "gap_eV": {"r²SCAN+rVV10": 4.19, "HSE06-D3(BJ)": 5.26}, "dipole_e_Å": 0.09, "other_bonds_since_the_reactants": "Zr104–O120 formed"}, {"state": "the surface after the step", "is": "a minimum", "lengths_Å": {"O175–Zr99": 2.04}, "bonded_neighbours_Å": {"Zr99": "O175 2.04, O111 2.10, O90 2.14, O106 2.17, O96 2.18, O87 2.20, O78 2.38", "O175": "H177 0.96, Zr99 2.04"}, "bader_charges_e": {"Zr99": 2.67, "O175": -1.23}, "gap_eV": {"r²SCAN+rVV10": 4.25, "HSE06-D3(BJ)": 5.35}, "band_edges_from_the_vacuum_eV": {"r²SCAN+rVV10": {"highest_filled": -6.23, "lowest_empty": -1.98}, "HSE06-D3(BJ)": {"highest_filled": -6.93, "lowest_empty": -1.59}}, "dipole_e_Å": 0.08}, {"state": "the leaving gas", "is": "a molecule of SiC₃H₁₀O", "lengths_Å": {"H176–O120": 0.96}, "bonded_neighbours_Å": {"O120": "H176 0.96, Si123 1.66", "H176": "O120 0.96"}, "bader_charges_e": {"O120": -1.43, "H176": 0.58}, "homo_lumo_gap_eV": {"r²SCAN+rVV10": 6.59, "HSE06-D3(BJ)": 6.98}}], "vibrations_at_its_top": {"method": "r²SCAN+rVV10, harmonic, with imaginary wavenumbers written as negative", "moving_atoms": "C3H12O2Si", "zero_point_energy_less_the_reactants_eV": 0.02, "wavenumbers_per_cm": [3768, 3563, 3157, 3113, 3097, 3094, 3093, 3068, 3027, 3013, 2997, 1678, 1472, 1456, 1450, 1448, 1440, 1433, 1406, 1275, 1266, 1262, 936, 901, 865, 855, 802, 779, 774, 760, 692, 685, 673, 644, 628, 615, 536, 371, 323, 313, 292, 259, 245, 221, 207, 194, 180, 157, 139, 129, 108, 91, 66, -627]}, "positions_Å": {"the saddle": "O78 1.64 5.69 12.11; O87 3.30 7.34 13.47; O90 2.46 3.73 13.65; O96 0.97 7.57 14.44; Zr99 2.10 5.72 14.29; Zr104 5.00 7.29 14.80; O106 4.18 5.29 14.76; O111 0.11 5.21 14.69; O120 3.32 6.94 16.56; Si123 2.47 7.42 17.92; C124 2.92 6.25 19.31; H125 3.98 6.34 19.56; H126 2.34 6.49 20.21; H127 2.73 5.20 19.05; C128 2.78 9.16 18.50; H129 3.77 9.32 18.93; H130 2.04 9.37 19.28; H131 2.62 9.88 17.70; C132 0.61 7.34 17.63; H133 0.33 8.09 16.88; H134 0.10 7.59 18.56; H135 0.21 6.37 17.31; O175 2.24 4.80 16.36; H176 2.94 5.75 16.56; H177 1.45 4.98 16.88", "the surface after the step": "O78 1.64 5.69 12.07; O87 3.27 7.34 13.47; O90 2.48 3.77 13.70; O96 0.94 7.59 14.50; Zr99 2.08 5.75 14.40; O106 4.18 5.39 14.86; O111 0.06 5.20 14.59; O175 2.07 5.51 16.42; H177 1.24 5.68 16.88"}, "notes_on_the_results": {"doubts": ["Intermediate 1 lies 0.42 eV above the path's start. No path up to it was converged, so a higher saddle may lie there."]}}, {"sort": "the group's removal with the co-reactant", "equation": "C₃H₉Si* + H₂O → C₃H₁₀OSi + H*", "reacting_bonds": {"where_the_path's_search_began": "with its hydrogen going to an O atom bonded to one Si and one Zr, for the first molecule that was tried", "bonds_to_form": ["Si123–O175", "H176–O120"], "bonds_to_break": ["O175–H176", "Si123–O120"]}, "outcome": "One saddle was found on the path.", "doubts": ["Some of these results are doubtful; see the notes after them."], "values": [{"quantity": "barrier, from the bound molecule to the highest saddle", "eV": {"r²SCAN+rVV10": 1.25, "HSE06-D3(BJ)": 1.25, "optB88-vdW": 1.16, "rev-vdW-DF2": 1.12, "ωB97M-V": 1.3}, "agreement": "The slab's 5 methods with dispersion span 0.18 eV, or 14% of r²SCAN+rVV10's value."}, {"quantity": "energy of the highest saddle, from the reactants apart", "eV": {"r²SCAN+rVV10": 0.36, "HSE06-D3(BJ)": 0.51, "optB88-vdW": 0.4, "rev-vdW-DF2": 0.43, "ωB97M-V": 0.38}, "agreement": "The slab's 5 methods with dispersion agree on the sign, and span 0.15 eV, or 42% of r²SCAN+rVV10's value."}, {"quantity": "reaction energy with all the products on the surface, from the reactants apart", "eV": {"r²SCAN+rVV10": -0.31, "HSE06-D3(BJ)": -0.13, "optB88-vdW": -0.24, "rev-vdW-DF2": -0.19, "ωB97M-V": -0.24}, "agreement": "The slab's 5 methods with dispersion agree on the sign, and span 0.18 eV, or 58% of r²SCAN+rVV10's value."}, {"quantity": "reaction energy with the by-product in the gas, from the reactants apart", "eV": {"r²SCAN+rVV10": 0.67, "HSE06-D3(BJ)": 0.9, "optB88-vdW": 0.78, "rev-vdW-DF2": 0.57, "ωB97M-V": 0.83}, "agreement": "The slab's 5 methods with dispersion agree on the sign, and span 0.33 eV, or 49% of r²SCAN+rVV10's value."}, {"quantity": "desorption energy of the by-product, which includes the surface's relaxation afterwards, with no barrier searched for", "eV": {"r²SCAN+rVV10": 0.98, "HSE06-D3(BJ)": 1.03, "optB88-vdW": 1.03, "rev-vdW-DF2": 0.76, "ωB97M-V": 1.07}, "agreement": "The slab's 5 methods with dispersion agree on the sign, and span 0.31 eV, or 32% of r²SCAN+rVV10's value."}], "states": [{"state": "the saddle", "is": "a saddle", "energy_eV": 0.36, "lengths_Å": {"Si123–O175": 2.23, "H176–O120": 0.98, "O175–H176": 2.25, "Si123–O120": 1.8}, "angles_deg": {"H176–O175–Si123": 61, "O120–Si123–O175": 73, "O175–H176–O120": 88, "Si123–O120–H176": 106}, "imaginary_wavenumber_per_cm": 180, "bonded_neighbours_Å": {"O120": "H176 0.98, Si123 1.80, Zr99 2.29", "Si123": "O120 1.80, O175 2.23, C124 1.87, C132 1.89, C128 1.90", "O175": "H177 0.97, Si123 2.23, Zr104 2.29, Zr99 2.68", "H176": "O120 0.98"}, "bader_charges_e": {"O120": -1.4, "Si123": 3.0, "O175": -1.31, "H176": 0.59}, "gap_eV": {"r²SCAN+rVV10": 4.2, "HSE06-D3(BJ)": 5.29}, "dipole_e_Å": 0.06, "other_bonds_since_the_reactants": "Zr99–O175 and Zr104–O175 formed"}, {"state": "the path's end", "is": "a minimum", "energy_eV": -0.31, "lengths_Å": {"Si123–O175": 1.7, "H176–O120": 0.96, "O175–H176": 2.65, "Si123–O120": 3.01}, "bonded_neighbours_Å": {"O120": "H176 0.96, Zr99 2.10", "Si123": "O175 1.70, C132 1.86, C128 1.87, C124 1.87", "O175": "H177 0.98, Si123 1.70, Zr99 2.64", "H176": "O120 0.96"}, "bader_charges_e": {"O120": -1.23, "Si123": 3.04, "O175": -1.48, "H176": 0.55}, "gap_eV": {"r²SCAN+rVV10": 4.25, "HSE06-D3(BJ)": 5.35}, "dipole_e_Å": 0.19, "other_bonds_since_the_reactants": "Zr99–O175 formed"}, {"state": "the surface after the step", "is": "a minimum", "lengths_Å": {"H176–O120": 0.96}, "bonded_neighbours_Å": {"O120": "H176 0.96, Zr99 2.07", "H176": "O120 0.96"}, "bader_charges_e": {"O120": -1.24, "H176": 0.55}, "gap_eV": {"r²SCAN+rVV10": 4.23, "HSE06-D3(BJ)": 5.32}, "band_edges_from_the_vacuum_eV": {"r²SCAN+rVV10": {"highest_filled": -6.22, "lowest_empty": -1.99}, "HSE06-D3(BJ)": {"highest_filled": -6.92, "lowest_empty": -1.6}}, "dipole_e_Å": 0.08}], "notes_on_the_results": {"doubts": ["Another proposed path, which might be lower, came to nothing in DFT. The path has a hump, at which no saddle was found."]}}], "rates": {"about": "Rates are by transition-state theory, from each named method's energies on r²SCAN+rVV10's structures, with a value for each temperature. The spread is the range of the methods' logarithms. rev-vdW-DF2 and optB88-vdW are close kin, so their agreement shows little. Gases are ideal, with their translation, rigid rotation, symmetry number and spin. Calculated vibrations are r²SCAN+rVV10's harmonic ones, of the whole molecule and of the surface's light atoms that it engages. A small imaginary one counts as real, and any under 50 cm⁻¹ is raised to that. Estimated vibrations come from a rule of ours, which turns a gas's rigid motions into soft vibrations and is fitted to calculated ones, so their prefactors are only typical ones. On 919 calculated states, most of them outside that fit, it misses the free energy's thermal part by 12% on average (about 13-fold in a rate at 280 °C), and by far more with bulky ligands, so it's shifted to match a like calculated state where there is one. Every site is taken to cover 0.2 nm², to match the calculated one, to ignore its neighbours and to trap each molecule that strikes it while it's empty. Desorption follows from that by detailed balance. “At once” marks a constant over kT/h, about 10¹³ s⁻¹, where this theory fails and no spread is given. A reaction's rate is how fast an unreacted site is converted for good, if that were its only reaction. A layer's group that leaves as a molecule counts as lost only once it's in the gas. The rate includes the wait for a molecule, so it can't exceed the collisions, and methods that all reach that limit may still differ on the barrier. Tunnelling, other conformers and a weakly bound molecule's free gliding are left out, so the spread isn't the whole error. These are single steps on an ideal face, and not rates of growth.", "celsius": [150, 250, 350, 450], "gas_pressure_Pa": 10, "log10_collisions_with_a_site_per_second": [4.8, 4.7, 4.7, 4.7], "the_whole_molecule": {"vibrations": "calculated", "entropy_of_adsorption_J_per_mol_K_at_250_C_and_1_bar": -155, "desorption": {"log10_prefactor_per_second_at_250_C": 16.6, "arrhenius_activation_energy_eV_at_250_C": {"r²SCAN+rVV10": 0.79, "rev-vdW-DF2": 0.59, "optB88-vdW": 0.66, "HSE06-D3(BJ)": 0.65, "ωB97M-V": 0.82}, "log10_rate_constant_per_second": {"r²SCAN+rVV10": [7.2, 9.0, 10.2, 11.1], "rev-vdW-DF2": [9.6, 11.0, 11.9, 12.5], "optB88-vdW": [8.7, 10.2, 11.2, 12.0], "HSE06-D3(BJ)": [8.9, 10.4, 11.4, 12.1], "ωB97M-V": [6.8, 8.7, 9.9, 10.8], "spread": [2.8, 2.3, 2.0, 1.7]}}, "log10_share_of_sites_taken_if_it_did_not_react": {"r²SCAN+rVV10": [-2.5, -4.3, -5.5, -6.4], "rev-vdW-DF2": [-4.8, -6.2, -7.2, -7.8], "optB88-vdW": [-3.9, -5.5, -6.5, -7.3], "HSE06-D3(BJ)": [-4.1, -5.6, -6.7, -7.4], "ωB97M-V": [-2.0, -3.9, -5.2, -6.2], "spread": [2.8, 2.3, 2.0, 1.6]}}, "reactions": [{"equation": "C₃H₉OSi* + H₂O → C₃H₁₀OSi + OH*", "vibrations": "calculated", "over_its_transition_state_from_the_bound_molecule": {"log10_prefactor_per_second_at_250_C": 12.2, "arrhenius_activation_energy_eV_at_250_C": {"r²SCAN+rVV10": 0.81, "rev-vdW-DF2": 0.75, "optB88-vdW": 0.8, "HSE06-D3(BJ)": 0.85, "ωB97M-V": 0.96}, "log10_rate_constant_per_second": {"r²SCAN+rVV10": [2.6, 4.4, 5.7, 6.6], "rev-vdW-DF2": [3.2, 5.0, 6.1, 7.0], "optB88-vdW": [2.6, 4.5, 5.7, 6.6], "HSE06-D3(BJ)": [2.1, 4.0, 5.4, 6.3], "ωB97M-V": [0.8, 3.0, 4.5, 5.5], "spread": [2.4, 2.0, 1.6, 1.5]}}, "log10_reverse_rate_constant_per_second": {"r²SCAN+rVV10": [11.9, 12.0, 12.1, 12.2], "rev-vdW-DF2": [11.6, 11.8, 11.9, 12.0], "optB88-vdW": [11.4, 11.6, 11.8, 11.9], "HSE06-D3(BJ)": [11.3, 11.5, 11.7, 11.8], "ωB97M-V": [11.2, 11.5, 11.7, 11.8], "spread": [0.7, 0.5, 0.4, 0.4]}, "desorption_of_its_by_product": {"log10_prefactor_per_second_at_250_C": 19.6, "arrhenius_activation_energy_eV_at_250_C": {"r²SCAN+rVV10": 0.74, "optB88-vdW": 0.77, "HSE06-D3(BJ)": 0.84, "ωB97M-V": 0.83}, "log10_rate_constant_per_second": {"r²SCAN+rVV10": [10.8, 12.5, "at once", "at once"], "rev-vdW-DF2": ["at once", "at once", "at once", "at once"], "optB88-vdW": [10.3, 12.1, "at once", "at once"], "HSE06-D3(BJ)": [9.5, 11.5, 12.8, "at once"], "ωB97M-V": [9.7, 11.6, 12.8, "at once"]}}, "log10_chance_that_a_colliding_molecule_reacts_before_it_leaves": {"r²SCAN+rVV10": [-5.8, -4.8, -4.6, -4.5], "rev-vdW-DF2": [-6.4, -6.0, -5.7, -5.5], "optB88-vdW": [-7.2, -5.9, -5.6, -5.4], "HSE06-D3(BJ)": [-8.5, -6.6, -6.0, -5.8], "ωB97M-V": [-7.5, -5.9, -5.5, -5.3], "spread": [2.7, 1.8, 1.4, 1.3]}, "log10_rate_per_site_per_second_if_it_were_the_only_reaction": {"r²SCAN+rVV10": [-1.0, 0.0, 0.1, 0.1], "rev-vdW-DF2": [-1.6, -1.3, -1.1, -0.9], "optB88-vdW": [-2.4, -1.2, -0.9, -0.7], "HSE06-D3(BJ)": [-3.7, -1.9, -1.3, -1.1], "ωB97M-V": [-2.8, -1.2, -0.8, -0.6], "spread": [2.7, 1.9, 1.4, 1.2]}}, {"equation": "C₃H₉Si* + H₂O → C₃H₁₀OSi + H*", "vibrations": "calculated and estimated", "over_its_transition_state_from_the_bound_molecule": {"log10_prefactor_per_second_at_250_C": 12.0, "log10_rate_constant_per_second": {"r²SCAN+rVV10": [-3.1, -0.2, 1.7, 3.1], "rev-vdW-DF2": [-1.5, 1.0, 2.8, 4.1], "optB88-vdW": [-2.1, 0.6, 2.4, 3.7], "HSE06-D3(BJ)": [-3.2, -0.3, 1.7, 3.1], "ωB97M-V": [-3.7, -0.7, 1.3, 2.8], "spread": [2.2, 1.7, 1.5, 1.3]}}, "log10_rate_per_site_per_second_if_it_were_the_only_reaction": {"r²SCAN+rVV10": [-5.6, -4.5, -3.8, -3.3], "rev-vdW-DF2": [-6.4, -5.2, -4.4, -3.8], "optB88-vdW": [-6.0, -4.9, -4.1, -3.5], "HSE06-D3(BJ)": [-7.3, -5.9, -5.0, -4.3], "ωB97M-V": [-5.8, -4.7, -3.9, -3.4], "spread": [1.7, 1.4, 1.2, 1.0]}}]}, "notes_on_the_results": {"doubts": ["Every OH bridges two Zr, whereas half of those on the like face of HfO₂ are terminal, so the two differ in their sites as well as their cation."]}, "run_times": ["r²SCAN+rVV10 relaxation, with the learned potential PET-MAD choosing the steps, 10 runs (162 to 177 atoms): 65 to 258 s each on 16 vCPUs (AMD EPYC, Intel Xeon).", "r²SCAN+rVV10 single point, with a search for lower electronic states, 17 runs (162 to 177 atoms): 137 to 222 s each on 16 vCPUs (AMD EPYC).", "r²SCAN+rVV10 relaxation of a molecule in the DFT code, with the learned potential PET-MAD choosing the steps, 3 runs (3 to 15 atoms): 14 to 44 s each on 8 vCPUs (AMD EPYC).", "r²SCAN+rVV10 single point of a molecule in the DFT code, with a search for lower electronic states, 3 runs (3 to 15 atoms): 15 to 52 s each on 8 vCPUs (AMD EPYC).", "search for the step's paths with the learned potential PET-MAD and D3(BJ), 2 runs (177 atoms): 5,863 to 8,487 s each on 32 vCPUs (AMD EPYC).", "r²SCAN+rVV10 search for saddles and their ends in the DFT code, with the learned potential PET-MAD choosing the steps, 2 runs (177 atoms): 866 to 3,774 s each on 16 vCPUs (AMD EPYC).", "anneals by molecular dynamics, and relaxations with a learned potential, and not DFT, 2 runs (162 atoms): 16 to 54 s each on one shared H100.", "rev-vdW-DF2 single point of a molecule in the DFT code, with a search for lower electronic states, 3 runs (3 to 15 atoms): 9 to 47 s each on 8 vCPUs (AMD EPYC).", "optB88-vdW single point of a molecule in the DFT code, with a search for lower electronic states, 3 runs (3 to 15 atoms): 16 to 45 s each on 8 vCPUs (AMD EPYC).", "HSE06-D3(BJ) single point of a molecule in the DFT code, with a search for lower electronic states, 3 runs (3 to 15 atoms): 10 to 63 s each on 8 vCPUs (AMD EPYC).", "ωB97M-V single point of a molecule in the DFT code, with a search for lower electronic states, 3 runs (3 to 15 atoms): 44 to 160 s each on 8 vCPUs (AMD EPYC).", "rev-vdW-DF2 single point, with a search for lower electronic states (174 atoms): 63 s on 16 vCPUs (AMD EPYC).", "optB88-vdW single point, with a search for lower electronic states (174 atoms): 78 s on 16 vCPUs (AMD EPYC).", "HSE06-D3(BJ) single point, with a search for lower electronic states (174 atoms): 19 s on one H200.", "ωB97M-V single point, with a search for lower electronic states (174 atoms): 48 s on one H200.", "rev-vdW-DF2 single points on 4 structures in the DFT code, with a search for lower electronic states, 2 runs (177 atoms): 350 to 384 s each on 16 vCPUs (AMD EPYC).", "optB88-vdW single points on 4 structures in the DFT code, with a search for lower electronic states, 2 runs (177 atoms): 334 to 414 s each on 16 vCPUs (AMD EPYC).", "HSE06-D3(BJ) single points on 4 structures in the DFT code, with a search for lower electronic states (177 atoms): 80 s on one H200.", "ωB97M-V single points on 4 structures in the DFT code, with a search for lower electronic states, 2 runs (177 atoms): 208 to 219 s each on one H200.", "HSE06-D3(BJ) single points on 4 structures in the DFT code, with a search for lower electronic states (177 atoms): 73 s on one H100.", "r²SCAN+rVV10 force constants by finite differences in the DFT code, 16 runs (162 to 177 atoms): 122 to 1,844 s each on 16 vCPUs (AMD EPYC, Intel Xeon).", "r²SCAN+rVV10 force constants by finite differences in the DFT code, 2 runs (3 to 15 atoms): 57 to 983 s each on 8 vCPUs (AMD EPYC)."]}